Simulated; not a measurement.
{"formula": "KGeIO6", "space_group": "P312", "property": "relaxed structure and formation energy", "method": {"name": "r²SCAN", "program": "our DFT code", "known_error": "On oxides and halides in our tests, it missed measured formation enthalpies by 0.07 eV per atom and volumes by 1% on average. Its competing phases and elements may have used any of our builds. Put on one zero, their energies agreed within 0.13 meV per atom in nine of ten, but about one magnetic run in fifty ended in another state."}, "notes": ["A learned potential took the relaxation's first steps, and DFT finished it. No distortion of lower symmetry was looked for, except any that an order of spins or orbitals brings, so the crystal may be unstable against one.", "The values with spin–orbit coupling rest on a further run, with no atom moved. All the others leave it out. In our tests on six compounds, our DFT code and VASP differed by 0.01 eV per atom on average in the coupling's effect on the formation energy.", "The hull is built from a list of measured and predicted phases of these elements, in the same method. Most of those were relaxed by a learned potential and then loosely by DFT, which in a few left the potential's cell as it was.", "The formation energy is relative to bcc K, diamond Ge, solid I₂ and O₂ molecules.", "Our list of phases has no other structure of this formula, so none was compared.", "The gap in r²SCAN is typically 20 to 30% too narrow, by our tests."], "values": {"formation_energy_eV_per_atom": -1.155, "energy_above_hull_meV_per_atom": 6, "cohesive_energy_eV_per_atom": 3.71, "band_gap_eV": 3.47, "gap_is_direct": false, "least_direct_gap_eV": 3.58, "density_g_per_cm3": 4.19, "volume_Å3_per_atom": 14.72, "magnetic_order": "none", "formation_energy_with_spin_orbit_eV_per_atom": -1.145, "band_gap_with_spin_orbit_eV": 3.47, "least_direct_gap_with_spin_orbit_eV": 3.58, "dimensions_of_bonding": 3, "is_polar": false, "nearest_neighbours_Å": {"I–O": 1.89, "Ge–O": 1.9, "K–O": 2.74}, "neighbours": {"K": "6 O at 2.74 Å", "Ge": "6 O at 1.90 Å [GeO₆ octahedron, angles 80 to 98°]", "I": "6 O at 1.89 Å [IO₆ octahedron, angles 81 to 98°]", "O": "1 I at 1.89 Å, 1 Ge at 1.90 Å (I–O–Ge 100°) and 1 K at 2.74 Å"}, "lowest_mixture_of_other_formulas": [{"formula": "KIO3", "space_group": "R3", "share_of_atoms": 0.556, "formation_energy_eV_per_atom": -0.994, "structure_is_from": "the Materials Project"}, {"formula": "GeO2", "space_group": "P4_2/mnm", "share_of_atoms": 0.333, "formation_energy_eV_per_atom": -1.818, "structure_is_from": "the Materials Project"}, {"formula": "O2", "space_group": "C2/m", "share_of_atoms": 0.111, "formation_energy_eV_per_atom": -0.028, "structure_is_from": "the Materials Project"}], "energy_above_that_mixture_meV_per_atom": 6}, "structure": {"cell": {"a": 5.028, "c": 6.05}, "sites": [["K", "1a", 0, 0, 0], ["Ge", "1d", "1/3", "2/3", 0.5], ["I", "1f", "2/3", "1/3", 0.5], ["O", "6l", 0.3822, 0.002, 0.6764]], "relaxed_in": "r²SCAN", "before_relaxation": {"source": "a calculated one, made by putting other elements into a structure from the Materials Project or the Crystallography Open Database and relaxing it with the learned potential PET-OMat", "space_group": "P312", "cell": {"a": 5.102, "c": 6.162}, "sites": [["K", "1a", 0, 0, 0], ["Ge", "1d", "1/3", "2/3", 0.5], ["I", "1f", "2/3", "1/3", 0.5], ["O", "6l", 0.3841, 0.0025, 0.6768]]}}, "notes_on_the_results": {"notes": ["Through its 6 O, Ge shares edges with 3 I. Through its 6 O, I shares edges with 3 Ge. That count leaves out K.", "The relaxed crystal is itself among the listed phases, one from OQMD.", "No moments survive from a start with parallel spins.", "The band gap is indirect, from a point near k = (0.46, −0.21, 0.29) to Γ. The least direct gap lies at Γ. Here k is in the reciprocal axes of the conventional cell."]}, "run_times": {"relaxation_and_ground_state": ["The learned potential PET-MAD, first guess at the structure, which DFT may not use (9 atoms): 18 s on 4 vCPUs (AMD EPYC).", "Our DFT code, r²SCAN single point, 3 runs (9 atoms): from 12 s (4×4×4 k-mesh) to 17 s (294 k-points) on 4 vCPUs (Intel Xeon), summing to 46 s.", "Our DFT code, r²SCAN relaxation (9 atoms, 81 k-points, 6 steps): 13 s on 4 vCPUs (Intel Xeon).", "Our DFT code, r²SCAN single point with band energies, 2 runs (9 atoms, 81 k-points): 14 s (bands at 21 k-points) and 27 s (bands at 67 k-points) on 4 vCPUs (Intel Xeon).", "Our DFT code, r²SCAN+SOC single point with band energies (9 atoms, 4×4×4 k-mesh, bands at 9 k-points): 24 s on 4 vCPUs (Intel Xeon).", "Together these used 9.5 vCPU-minutes."]}}